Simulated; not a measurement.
{"formula": "Pt3Cu2Au", "space_group": "P-3m1", "property": "Mössbauer parameters", "of": {"nucleus": "197Au"}, "method": {"name": "r²SCAN", "program": "dft", "known_error": "Those of linear gold(I) were 11 to 38% too small, and those of square-planar gold(III) up to 1.9 mm/s off, most of all where the measured one is near zero."}, "notes": ["Spin–orbit coupling is left out, which can move the gradients at and beside Pt and Au. In our tests it moved some heavy elements' by next to nothing, and Bi's in Bi₂Se₃ by over half."], "values": {"sites": {"Au": {"isomer_shift_mm_per_s": null, "quadrupole_splitting_mm_per_s": 0.27, "Vzz_1e21_V_per_m2": 2.52, "asymmetry": 0, "Vzz_axis": "along c"}}}, "structure": {"cell": {"a": 2.757, "c": 13.261}, "sites": [["Pt", "1a", 0, 0, 0], ["Pt", "2d", "1/3", "2/3", 0.3149], ["Cu", "2d", "1/3", "2/3", 0.8418], ["Au", "1b", 0, 0, 0.5]], "relaxed_in": "r²SCAN", "starting_structure": "a calculated one from the Open Quantum Materials Database"}, "ground_state": {"method": "r²SCAN", "program": "dft", "energy_above_hull_meV_per_atom": 24, "magnetic_order": "none"}, "notes_on_the_results": {"notes": ["The parameters are for atoms at rest. Velocities are for the γ ray of 77.3 keV. The splitting has the sign of eQVzz, for the ground level's tabulated quadrupole moment Q of +547 mb (Stone, IAEA, INDC(NDS)-0833, 2021).", "At Au the isomer shift comes out as −0.63 mm/s.", "By Löwdin's projections in the DFT code, Au's d orbitals hold 9.74 electrons, and dxy + dx²−y² − (dxz + dyz)/2 − dz² is 0.00, with z along the axis of Vzz. These counts move charge from anions to cations, so they compare only between sites with like neighbours, and to about 0.03 electron. A positive imbalance makes Vzz more positive, but uneven p orbitals, which aren't counted, often outweigh it.", "The isomer shift is against a source in Pt, from the density at the nucleus by a straight line that is fitted to the measured shifts of 12 sites. It misses those by nearly a fifth of their range, so the shift isn't given as a value."]}, "run_times": {"this_property": ["r²SCAN single point with electric field gradients (6 atoms, 4,500 k-points): 90 s on 4 vCPUs (Intel Xeon).", "r²SCAN single point with electric field gradients on a coarser k-mesh as a check (6 atoms, 2,304 k-points): 59 s on 4 vCPUs (Intel Xeon).", "r²SCAN single point (6 atoms, 972 k-points): 21 s on 4 vCPUs (AMD EPYC).", "Together these used 11 vCPU-minutes."]}}